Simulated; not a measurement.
{"formula": "K5H4Cl", "space_group": "R-3m", "property": "spin–orbit splittings at the band edges", "method": {"name": "r²SCAN with spin–orbit coupling", "program": "dft", "known_error": "In our tests on 11 semiconductors with no atom heavier than tellurium, r²SCAN's split-off energies were typically 5% under the measured ones (in Carrier and Wei, arXiv:cond-mat/0403409), while its gaps are usually too narrow, and its spin splittings have had only one test against measurement (Sakano et al., arXiv:1205.3005)."}, "notes": ["The bands, and so the gap, were made self-consistent with spin–orbit coupling, with no atom moved.", "The crystal has an inversion, which with time reversal keeps every level twofold, so no band's spins are split.", "Coordinates of k are in the reciprocal axes of the conventional cell.", "The remaining notes are on the crystal's structure and ground state.", "The gap in r²SCAN is typically 20 to 30% too narrow, by our tests."], "values": {"r²SCAN_gap_without_the_coupling_eV": 4.07, "r²SCAN_gap_with_the_coupling_eV": 4.07, "valence_top_at": "zone-boundary point k = (0, 0.5, 1)", "conduction_bottom_at": "zone-boundary point k = (0, 0.5, 1)", "valence_spin_splitting_meV": 0, "valence_spin_splitting_coefficient_α_eV_Å": 0, "conduction_spin_splitting_meV": 0, "conduction_spin_splitting_coefficient_α_eV_Å": 0}, "structure": {"cell": {"a": 4.107, "c": 50.393}, "sites": [["K", "3a", 0, 0, 0], ["K", "6c", 0, 0, 0.2055], ["K", "6c", 0, 0, 0.3972], ["H", "6c", 0, 0, 0.0958], ["H", "6c", 0, 0, 0.3014], ["Cl", "3b", 0, 0, 0.5]], "relaxed_in": "r²SCAN", "starting_structure": "a calculated one from the Alexandria database"}, "ground_state": {"method": "r²SCAN", "program": "dft", "energy_above_hull_meV_per_atom": 10, "magnetic_order": "none"}, "notes_on_the_results": {"notes": ["Without the coupling, neither edge is a threefold level that lies clear of the other bands, so no split-off energy is given."]}, "run_times": {"this_property": ["r²SCAN+SOC single point with band energies (10 atoms, 49 k-points, with a search for the band edges over many further k-points): 8 s on 16 vCPUs (Intel Xeon)."]}}